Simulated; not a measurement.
{"formula": "Y8IrZn2", "space_group": "C2/m", "property": "plasma frequency and Fermi velocity", "method": {"name": "r²SCAN", "program": "The DFT code and BoltzTraP2 26.3.1", "known_error": "In our tests on 28 metals, its plasma frequencies missed the measured ones by 13% in the median and were mostly too high, most of all in the magnets Fe and FeSn, at 1.7 and 2.6 times the measured."}, "notes": ["BoltzTraP2 interpolated the bands from 4469 irreducible k-points. The sums over the Fermi surface are at 300 K, without spin–orbit coupling. The plasma frequency is Drude's, unscreened. All electrons are taken to have one mean free path λ, which isn't calculated. Correlations that make electrons heavier are left out.", "These are the figures of the magnetic order that is given, and can change much with that order."], "caution": "The crystal's structure or ground state is in some doubt; see the notes after the results.", "structure": {"cell": {"a": 17.658, "b": 5.122, "c": 6.721, "beta": 105.14}, "sites": [["Y", "4i", 0.0878, 0, 0.4337], ["Y", "4i", 0.1598, 0, 0.9681], ["Y", "4i", 0.2979, 0, 0.676], ["Y", "4i", 0.4705, 0, 0.2095], ["Ir", "2a", 0, 0, 0], ["Zn", "4i", 0.3114, 0, 0.2675]], "relaxed_in": "r²SCAN", "starting_structure": "a calculated one from the Alexandria database"}, "values": {"plasma_frequency_eV": 1.99, "rms_fermi_velocity_1e5_m_per_s": 2.81, "resistivity_times_mean_free_path_1e-16_ohm_m2": 36.7, "lowest_plasma_frequency_eV": 1.71, "highest_plasma_frequency_eV": 2.29, "resistivity_times_mean_free_path_along_best_axis_1e-16_ohm_m2": 29.3, "resistivity_times_mean_free_path_along_worst_axis_1e-16_ohm_m2": 42.5, "spin_polarisation_of_current_percent": 12}, "ground_state": {"method": "r²SCAN", "program": "dft", "energy_above_hull_meV_per_atom": 49, "magnetic_order": "ferromagnetic", "kind_of_order_is_decided_in_this_method": false}, "notes_on_the_results": {"notes": ["The plasma frequency is 2.29 eV at 6° from a, 1.91 at 6° from the normal to the ab plane and 1.71 along b, with a root mean square of 1.99.", "The resistivity times λ is 29.3 × 10⁻¹⁶ Ω m² at 7° from the normal to the bc plane, 41.4 at 7° from c and 42.5 along b, with a harmonic mean of 36.7.", "The mean plasma frequency is 1.49 eV for the majority spin and 1.31 eV for the minority spin, which add in squares. In these sums the two spins have 0.26 and 0.25 states per eV and atom, with root-mean-square velocities of 2.95 and 2.65 × 10⁵ m/s. With one relaxation time, the current's spin polarisation is 12%, in favour of the majority spin.", "The remaining notes are on the crystal's structure and ground state.", "The magnetic order is undecided, since the lowest states are too close to rank with confidence. DFT often gives a metal weak moments that the real one lacks, so this one's may not be real."]}, "run_times": {"this_property": ["r²SCAN single point with band energies, 15 runs (11 atoms, 320 k-points, spin-polarised): from 43 s (bands at 69 k-points) to 92 s (bands at 745 k-points) on 16 vCPUs (AMD EPYC), summing to 18 min.", "BoltzTraP2, band interpolation and Boltzmann transport, 4 runs (11 atoms): from 4 s (14 bands, 69 irreducible k-points) to 10 s (15 bands, 1,504 irreducible k-points) on 4 vCPUs (Intel Xeon), summing to 22 s.", "BoltzTraP2, band interpolation and Boltzmann transport (11 atoms, 15 bands, 4,469 irreducible k-points): 56 s on 32 vCPUs (AMD EPYC).", "Together these used 5.2 vCPU-hours."]}}